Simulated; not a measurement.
{"formula": "Ag3In(PO4)2", "space_group": "C2/m", "property": "spin–orbit splittings at the band edges", "method": {"name": "r²SCAN with spin–orbit coupling", "program": "dft", "known_error": "In our tests on 11 semiconductors with no atom heavier than tellurium, r²SCAN's split-off energies were typically 5% under the measured ones (in Carrier and Wei, arXiv:cond-mat/0403409), while its gaps are usually too narrow, and its spin splittings have had only one test against measurement (Sakano et al., arXiv:1205.3005)."}, "notes": ["The bands, and so the gap, were made self-consistent with spin–orbit coupling, with no atom moved.", "The crystal has an inversion, which with time reversal keeps every level twofold, so no band's spins are split.", "Coordinates of k are in the reciprocal axes of the conventional cell.", "The remaining notes are on the crystal's structure and ground state.", "r²SCAN puts Cu's and Ag's filled d levels too high, so such a compound's gap is typically 0.8 to 1.5 eV too narrow, and can close."], "structure": {"cell": {"a": 8.73, "b": 5.52, "c": 7.36, "beta": 94.53}, "sites": [["Ag", "2a", 0, 0, 0], ["Ag", "4i", 0.3378, 0, 0.8298], ["In", "2c", 0, 0, 0.5], ["P", "4i", 0.3386, 0, 0.2926], ["O", "4i", 0.2384, 0, 0.4528], ["O", "4i", 0.2415, 0, 0.109], ["O", "8j", 0.0544, 0.274, 0.7032]], "relaxed_in": "r²SCAN", "starting_structure": "a calculated one from the Materials Project"}, "values": {"r²SCAN_gap_without_the_coupling_eV": 1.77, "r²SCAN_gap_with_the_coupling_eV": 1.75, "valence_top_at": "near k = (0, 0.6, 0.5)", "conduction_bottom_at": "Γ", "valence_spin_splitting_meV": 0, "valence_spin_splitting_coefficient_α_eV_Å": 0, "conduction_spin_splitting_meV": 0, "conduction_spin_splitting_coefficient_α_eV_Å": 0}, "ground_state": {"method": "r²SCAN", "program": "dft", "energy_above_hull_meV_per_atom": 5, "magnetic_order": "none"}, "notes_on_the_results": {"notes": ["Without the coupling, neither edge is a threefold level that lies clear of the other bands, so no split-off energy is given."]}, "run_times": {"this_property": ["r²SCAN+SOC single point with band energies (14 atoms, 48 k-points, with a search for the band edges): 4.0 min on 16 vCPUs (AMD EPYC)."]}}